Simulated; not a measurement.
{"formula": "MgV4O10", "space_group": "P-1", "property": "band gap and magnetic moments under pressure", "method": {"name": "r²SCAN+U (U = 1 eV on V), from cells of slightly less and more volume with the shape and atoms relaxed, at 0 K", "program": "dft", "known_error": "In our tests of r²SCAN on nine mostly stiff crystals without moments, the gap's dE/d ln V was on average 1.0 eV from the measured one and its dE/dP 7 meV per GPa, though a soft crystal's error per GPa can be many times that, and those tests say nothing of a magnet's slopes."}, "notes": ["The remaining notes are on the crystal's structure and ground state.", "r²SCAN+U can choose the wrong magnetic order, or give one to a crystal that really has none.", "A U can give moments to a compound with one d electron that really has none, as it does the metal SrVO₃, and VO₂, whose ions really pair."], "caution": "Some of these results are doubtful; see the notes after them.", "structure": {"cell": {"a": 4.946, "b": 5.268, "c": 7.766, "alpha": 101.8, "beta": 108.23, "gamma": 99.89}, "sites": [["Mg", "1a", 0, 0, 0], ["V", "2i", 0.1553, 0.5965, 0.2072], ["V", "2i", 0.3328, 0.7756, 0.6814], ["O", "2i", 0.057, 0.7481, 0.7789], ["O", "2i", 0.1462, 0.354, 0.9536], ["O", "2i", 0.1866, 0.7742, 0.4499], ["O", "2i", 0.388, 0.9419, 0.1872], ["O", "2i", 0.4772, 0.5123, 0.6943]], "relaxed_in": "r²SCAN+U (U = 1 eV on V)", "starting_structure": "a calculated one from the Materials Project"}, "values": {"gap_slope_with_pressure_meV_per_GPa": -1.2, "gap_slope_with_log_volume_eV": 0.08, "least_direct_gap_slope_with_log_volume_eV": 0.44, "log_moment_slope_with_log_volume": 0.11, "hydrostatic_bulk_modulus_GPa": 69.4}, "ground_state": {"method": "r²SCAN+U", "program": "dft", "energy_above_hull_meV_per_atom": 17, "band_gap_eV": 1.14, "magnetic_order": "ferromagnetic", "kind_of_order_is_decided_in_this_method": false}, "notes_on_the_results": {"notes": ["With 2% less and more volume (steps of 0.02 in ln V), and the shape and atoms relaxed, in the same magnetic order, the pressure changes by +1.43 and −1.35 GPa, which is a bulk modulus of 69.4 GPa. Each 1% of volume changes a by 0.45%, b by 0.39% and c by 0.16%, and the angles too.", "The r²SCAN+U gap changes by 0 meV when squeezed and by +4 meV when stretched, so dE/d ln V is 0.08 eV and dE/dP is −1.2 meV per GPa. The two sides differ, so that slope is rough.", "The least direct gap changes by −8 meV when squeezed and by +10 meV when stretched, so its dE/d ln V is 0.44 eV and its dE/dP is −6.4 meV per GPa.", "The integral of the spin density's size, which is 0.17 μB per atom, changes by −0.22% when squeezed and by +0.23% when stretched, so d ln m/d ln V is 0.11. The net moment doesn't change.", "A slope of under 1 eV in the volume is within the method's error, so even its sign is unsure.", "The remaining notes are on the crystal's structure and ground state.", "Learned potentials relaxed some other structures of this formula and put them higher, and DFT didn't calculate them, so one may still be lower.", "The magnetic order is undecided, since the lowest states are too close to rank with confidence.", "The gap depends on the order: in r²SCAN+U and on the same k-points, another state, with opposed spins and no net moment, has a gap that is 0.22 eV wider."]}, "run_times": {"this_property": ["r²SCAN+U relaxation in a fixed cell, 9 runs (15 atoms, 216 k-points, spin-polarised): from 28 s (2 steps) to 2.1 min (6 steps) on 16 vCPUs, summing to 9.2 min.", "r²SCAN+U single point with band energies, 3 runs (15 atoms, 216 k-points, spin-polarised): from 17 s to 28 s (both of those: bands at 108 k-points) on 16 vCPUs (AMD EPYC), summing to 66 s.", "Together these used 2.8 vCPU-hours."]}}